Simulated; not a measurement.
{"series": "Binding of S₂O₃²⁻, to give M(II) with 1 × thiosulfate, at a net charge of 0", "what_changes": "the element M", "about": "These values are gathered from the members' own records, and the series may have further members that aren't given here. A pair of members is compared in the methods that have both. The methods disagree on it if two put it in opposite orders, each by more than any stated margin, and it's otherwise too close to tell if one is within that margin. Signs are counted likewise. A percentage is null where the mean size is within the margin. Agreement between methods doesn't show that they're right.", "quantities": [{"quantity": "log₁₀ K of binding, with 12 outer waters", "methods_and_checks": ["Single points in def2-TZVPD and SMD water, with any CCSD(T) in a local approximation (DLPNO) and near its basis limit, on B3LYP-D4's structures and vibrations of the lowest forms that a learned potential proposed, at 25 °C. Any CCSD(T) has ωB97M-V's outer waters. All methods share their arrangements, which scatter by about 6 kJ/mol a solute, so small differences between members may be chance. Against 553 binding constants that were measured, or follow from measured constants, ωB97M-V's values with 12 outer waters were 2.5 powers of ten off on average (50% of their mean size), with a mean error of +1.8. The other methods' average misses were: PBE0-D3(BJ) 3.3, r²SCAN-D4 2.9, CCSD(T) 2.5 (on 131). Between like-charged cases that differ only in the ion or the ligand, the 2741 changes were off by 67% of their measured mean size, and 92% of the 1754 of a power of ten or more had the right sign. Within one oxidation state, the 2708 changes were off by 67% of their measured mean size, and 92% of the 1736 of a power of ten or more had the right sign. The check of ωB97M-V, whose marks were 2 powers of ten, 50% and 85%, was missed."], "members": [{"member": "Co", "note": "[Co(H₂O)₆]²⁺ + S₂O₃²⁻ ⇌ [Co(S₂O₃)(H₂O)₅] + H₂O.", "ωB97M-V": 6.3, "PBE0-D3(BJ)": 8.0, "r²SCAN-D4": 7.9}, {"member": "Ni", "note": "[Ni(H₂O)₆]²⁺ + S₂O₃²⁻ ⇌ [Ni(S₂O₃)(H₂O)₅] + H₂O.", "ωB97M-V": 4.7, "PBE0-D3(BJ)": 7.2, "r²SCAN-D4": 6.6}, {"member": "Cu", "note": "[Cu(H₂O)₆]²⁺ + S₂O₃²⁻ ⇌ [Cu(S₂O₃)(H₂O)₃] + 3 H₂O.", "ωB97M-V": 8.3, "PBE0-D3(BJ)": 12.6, "r²SCAN-D4": 12.4}, {"member": "Zn", "note": "[Zn(H₂O)₆]²⁺ + S₂O₃²⁻ ⇌ [Zn(S₂O₃)(H₂O)₅] + H₂O.", "ωB97M-V": 3.6, "PBE0-D3(BJ)": 5.2, "r²SCAN-D4": 4.0, "CCSD(T)": 4.2}], "agreement": {"margin": 0.5, "all methods": {"on_each_member's_sign": {"agree": 4, "disagree": 0}, "on_each_pair's_order": {"agree": 6, "disagree": 0}}, "PBE0-D3(BJ) against ωB97M-V": {"on_each_member's_sign": {"agree": 4, "disagree": 0}, "on_each_pair's_order": {"agree": 6, "disagree": 0}, "mean_difference": 2.52, "mean_absolute_difference_as_percent_of_the_mean_size": 44.1, "mean_absolute_difference_in_changes_between_members_as_percent_of_their_mean_size": 56.7}, "r²SCAN-D4 against ωB97M-V": {"on_each_member's_sign": {"agree": 4, "disagree": 0}, "on_each_pair's_order": {"agree": 6, "disagree": 0}, "mean_difference": 2.0, "mean_absolute_difference_as_percent_of_the_mean_size": 34.9, "mean_absolute_difference_in_changes_between_members_as_percent_of_their_mean_size": 72.6}}}, {"quantity": "log₁₀ K of binding, with no outer waters", "methods_and_checks": ["Single points in def2-TZVPD and SMD water, with any CCSD(T) in a local approximation (DLPNO) and near its basis limit, on B3LYP-D4's structures and vibrations of the lowest forms that a learned potential proposed, at 25 °C. Each species' form was chosen by ωB97M-V, allowing for outer waters, and so needn't be its lowest without them, or in another method. Against 553 binding constants that were measured, or follow from measured constants, ωB97M-V's values with no outer waters were 9.3 powers of ten off on average (185% of their mean size), with a mean error of +9.3. The other methods' average misses were: PBE0-D3(BJ) 10.0, r²SCAN-D4 10.1, LC-ωPBE-D3(BJ) 10.4, CCSD(T) 9.1 (on 188). Between like-charged cases that differ only in the ion or the ligand, the 2741 changes were off by 121% of their measured mean size, and 93% of the 1754 of a power of ten or more had the right sign. Within one oxidation state, the 2708 changes were off by 120% of their measured mean size, and 93% of the 1736 of a power of ten or more had the right sign. The check of ωB97M-V, whose marks were 2 powers of ten, 50% and 85%, was missed."], "members": [{"member": "Co", "note": "[Co(H₂O)₆]²⁺ + S₂O₃²⁻ ⇌ [Co(S₂O₃)(H₂O)₅] + H₂O.", "ωB97M-V": 10.7, "PBE0-D3(BJ)": 12.8, "r²SCAN-D4": 13.7, "LC-ωPBE-D3(BJ)": 12.4}, {"member": "Ni", "note": "[Ni(H₂O)₆]²⁺ + S₂O₃²⁻ ⇌ [Ni(S₂O₃)(H₂O)₅] + H₂O.", "ωB97M-V": 11.3, "PBE0-D3(BJ)": 13.6, "r²SCAN-D4": 14.0, "LC-ωPBE-D3(BJ)": 13.4}, {"member": "Cu", "note": "[Cu(H₂O)₆]²⁺ + S₂O₃²⁻ ⇌ [Cu(S₂O₃)(H₂O)₃] + 3 H₂O.", "ωB97M-V": 17.5, "PBE0-D3(BJ)": 20.1, "r²SCAN-D4": 21.4, "LC-ωPBE-D3(BJ)": 21.4}, {"member": "Zn", "note": "[Zn(H₂O)₆]²⁺ + S₂O₃²⁻ ⇌ [Zn(S₂O₃)(H₂O)₅] + H₂O.", "ωB97M-V": 10.4, "PBE0-D3(BJ)": 12.4, "r²SCAN-D4": 12.1, "LC-ωPBE-D3(BJ)": 11.8, "CCSD(T)": 11.1}], "agreement": {"margin": 0.5, "all methods": {"on_each_member's_sign": {"agree": 4, "disagree": 0}, "on_each_pair's_order": {"agree": 4, "disagree": 0, "too_close_to_tell": 2}}, "PBE0-D3(BJ) against ωB97M-V": {"on_each_member's_sign": {"agree": 4, "disagree": 0}, "on_each_pair's_order": {"agree": 5, "disagree": 0, "too_close_to_tell": 1}, "mean_difference": 2.25, "mean_absolute_difference_as_percent_of_the_mean_size": 18.0, "mean_absolute_difference_in_changes_between_members_as_percent_of_their_mean_size": 9.1}, "r²SCAN-D4 against ωB97M-V": {"on_each_member's_sign": {"agree": 4, "disagree": 0}, "on_each_pair's_order": {"agree": 4, "disagree": 0, "too_close_to_tell": 2}, "mean_difference": 2.82, "mean_absolute_difference_as_percent_of_the_mean_size": 22.6, "mean_absolute_difference_in_changes_between_members_as_percent_of_their_mean_size": 31.5}, "LC-ωPBE-D3(BJ) against ωB97M-V": {"on_each_member's_sign": {"agree": 4, "disagree": 0}, "on_each_pair's_order": {"agree": 5, "disagree": 0, "too_close_to_tell": 1}, "mean_difference": 2.27, "mean_absolute_difference_as_percent_of_the_mean_size": 18.2, "mean_absolute_difference_in_changes_between_members_as_percent_of_their_mean_size": 36.1}}}, {"quantity": "the product's shortest bond from the centre to that ligand, in Å", "methods_and_checks": ["B3LYP-D4 in C-PCM water, with no outer waters. Each species' form was chosen by ωB97M-V, allowing for outer waters, and so needn't be its lowest without them, or in another method."], "members": [{"member": "Co", "note": "In [Co(S₂O₃)(H₂O)₅].", "B3LYP-D4": 2.413}, {"member": "Ni", "note": "In [Ni(S₂O₃)(H₂O)₅].", "B3LYP-D4": 2.42}, {"member": "Cu", "note": "In [Cu(S₂O₃)(H₂O)₃].", "B3LYP-D4": 2.007}, {"member": "Zn", "note": "In [Zn(S₂O₃)(H₂O)₅].", "B3LYP-D4": 2.415}]}]}